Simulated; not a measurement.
{"formula": "Ag2W2O7", "space_group": "P-1", "property": "elastic stiffness", "method": {"name": "r²SCAN, from the stresses under strains of about 1% with the atoms relaxed, at 0 K", "program": "dft", "known_error": "In our tests of r²SCAN on semiconductors and insulators without moments, the bulk modulus was typically 6% from the measured one (167 crystals), and the shear modulus 4%, mostly too high (57)."}, "notes": ["The constants are the independent ones, in Voigt's notation, with x along a and y in the plane of a and b.", "The first three moduli are a polycrystal's, as Hill's means of Reuss's and Voigt's bounds, and they give the sound speeds and the Debye temperature. The hydrostatic bulk modulus is a single crystal's, in the limit of zero pressure. The minimum conductivity is Cahill's estimate of what vibrations alone would carry in the same solid fully disordered, at high temperature, and isn't the crystal's.", "An elastically stable crystal can still have unstable vibrations.", "The values leave out spin–orbit coupling.", "The remaining notes are on the crystal's structure and ground state.", "r²SCAN puts Cu's and Ag's filled d levels too high, so such a compound's gap is typically 0.8 to 1.5 eV too narrow, and can close."], "caution": "Some of these results are doubtful; see the notes after them.", "values": {"bulk_modulus_GPa": 65.5, "shear_modulus_GPa": 24.4, "young_modulus_GPa": 65.1, "poisson_ratio": 0.33, "elastically_stable": true, "elastic_constants_GPa": {"C11": 166, "C12": 39.6, "C13": 62.6, "C22": 75.0, "C23": 60.4, "C33": 115, "C44": 32.1, "C55": 29.9, "C66": 21.7, "C14": 11.1, "C15": 7.3, "C16": 3.0, "C24": -2.5, "C25": 4.2, "C26": 18.0, "C34": 18.5, "C35": 21.7, "C36": 15.6, "C45": 10.0, "C46": -0.7, "C56": 6.6}, "density_g_per_cm3": 7.68, "hydrostatic_bulk_modulus_GPa": 55.5, "bulk_modulus_bounds_GPa": [55.5, 75.6], "shear_modulus_bounds_GPa": [19.2, 29.6], "universal_anisotropy_index": 3.1, "bulk_over_shear_modulus": 2.69, "young_moduli_along_x_y_z_GPa": [127, 32.1, 44.3], "linear_compressibilities_along_x_y_z_per_TPa": [2.24, 12.9, 2.84], "longitudinal_sound_speed_km_per_s": 3.57, "transverse_sound_speed_km_per_s": 1.78, "mean_sound_speed_km_per_s": 2.0, "debye_temperature_K": 249, "minimum_lattice_thermal_conductivity_W_per_m_K": 0.69}, "structure": {"cell": {"a": 6.014, "b": 7.084, "c": 7.605, "alpha": 72.56, "beta": 85.53, "gamma": 76.52}, "sites": [["Ag", "2i", 0.2215, 0.2131, 0.2452], ["Ag", "2i", 0.2236, 0.835, 0.539], ["W", "2i", 0.2253, 0.7906, 0.046], ["W", "2i", 0.2322, 0.2465, 0.7239], ["O", "2i", 0.0733, 0.7865, 0.2953], ["O", "2i", 0.1075, 0.1426, 0.0018], ["O", "2i", 0.1655, 0.5053, 0.6983], ["O", "2i", 0.277, 0.5361, 0.0684], ["O", "2i", 0.2986, 0.9017, 0.8046], ["O", "2i", 0.3424, 0.2271, 0.5052], ["O", "2i", 0.482, 0.8159, 0.1535]], "relaxed_in": "r²SCAN", "starting_structure": "a calculated one from the Alexandria database"}, "ground_state": {"method": "r²SCAN", "program": "dft", "energy_above_hull_meV_per_atom": 0, "magnetic_order": "none"}, "notes_on_the_results": {"notes": ["The crystal is so anisotropic that its polycrystal's moduli are only a rough guide."]}, "run_times": {"this_property": ["r²SCAN relaxation in a fixed cell for the elastic constants, 13 runs (22 atoms, 72 k-points): from 19 s (6 steps) to 73 s (7 steps) on 16 vCPUs, summing to 8.0 min."]}}